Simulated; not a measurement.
{"formula": "RbAl3P6O20", "space_group": "C222_1", "property": "refractive index and optical absorption", "method": {"name": "r²SCAN by independent particles, moved to HSE06's gap, without excitons, local fields, phonons or spin–orbit coupling", "program": "dft", "known_error": "In our tests on 54 crystals with direct gaps over 1.2 eV, it missed the refractive index measured below the gap by 3% on average, while Abbe numbers were about a quarter too high, and absorption near the edge was often only half the measured."}, "notes": ["The onsets share the error of HSE06's gap. In our tests on 19 crystals other than halides to which it gave over 6 eV, HSE06 missed the measured gap, mostly an edge of absorption, by 0.65 eV on average, and was usually too narrow.", "The remaining notes are on the crystal's structure and ground state.", "The gap in r²SCAN is typically 20 to 30% too narrow, by our tests."], "values": {"refractive_index_at_long_wavelengths": 1.55, "electronic_permittivity": 2.4, "refractive_index_at_589_nm": 1.56, "birefringence_at_long_wavelengths": 0.006, "birefringence_at_589_nm": 0.006, "abbe_number": 91, "onset_of_direct_absorption_at_1_per_μm_eV": 8.69, "onset_above_band_gap_eV": 1.14, "onset_of_direct_absorption_at_10_per_μm_eV": 9.6, "direct_absorption_at_589_nm_per_μm": 0, "efficiency_of_an_ideal_solar_cell_0.5_μm_thick_by_direct_absorption_percent": 0.0}, "structure": {"cell": {"a": 9.909, "b": 12.928, "c": 11.96}, "sites": [["Rb", "4a", 0.0231, 0, 0], ["Al", "4a", 0.6324, 0, 0], ["Al", "4b", 0, 0.2069, 0.25], ["Al", "4b", 0, 0.748, 0.25], ["P", "8c", 0.0531, 0.2939, 0.4889], ["P", "8c", 0.2299, 0.3642, 0.3176], ["P", "8c", 0.2361, 0.4318, 0.7767], ["O", "8c", 0.0113, 0.2108, 0.4076], ["O", "8c", 0.0348, 0.3903, 0.0164], ["O", "8c", 0.0737, 0.2525, 0.6042], ["O", "8c", 0.1216, 0.1452, 0.7975], ["O", "8c", 0.1271, 0.3529, 0.7861], ["O", "8c", 0.128, 0.1028, 0.238], ["O", "8c", 0.1363, 0.3079, 0.242], ["O", "8c", 0.1901, 0.484, 0.3162], ["O", "8c", 0.2004, 0.3351, 0.445], ["O", "8c", 0.2459, 0.4917, 0.8877]], "relaxed_in": "r²SCAN", "starting_structure": "a measured one from the Crystallography Open Database"}, "ground_state": {"method": "r²SCAN", "program": "dft", "energy_above_hull_meV_per_atom": 0, "magnetic_order": "none"}, "notes_on_the_results": {"notes": ["Every transition is moved up by 1.18 eV, which makes the least direct gap 7.57 eV, as in HSE06. That is also its band gap, to within 0.02 eV.", "The transition across r²SCAN's least direct gap, at Γ, is weak: its Kane energy 2|p|²/m is 0.01 eV, as a mean over polarisations (0.01 along a, 0.00 along b and 0.03 along c). That is summed over the 2 transitions within about 0.03 eV of the lowest. The first transition at that point whose mean Kane energy is 1 eV or more lies 1.20 eV higher.", "Direct absorption that is under 1 per μm, but can still matter in a thick piece, begins at the least direct gap of 7.57 eV.", "Some polarisation reaches 1 per μm at 8.57 eV, and at 8.74 eV all of them do, a spread of 0.17 eV. By axis, it is first reached at 8.57 eV along a, 8.74 eV along b and 8.65 eV along c.", "Up to 15 eV, the mean ε₂, smoothed by 0.1 eV, has a peak of 3.0 at 11.5 eV."]}, "run_times": {"this_property": ["HSE06 single point with band energies (60 atoms, 8 k-points, bands at 3 k-points): 37 s on 32 vCPUs (AMD EPYC).", "r²SCAN single point with independent-particle optics (60 atoms, 32 k-points, 348 bands, k·p interpolation between the k-points): 80 s on 16 vCPUs (AMD EPYC).", "r²SCAN single point with independent-particle optics (60 atoms, 32 k-points, 1 k-point for the optics, 117 empty bands): 50 s on 16 vCPUs (AMD EPYC).", "Together these used 54 vCPU-minutes."]}}